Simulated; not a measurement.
{"formula": "GaAl3N4", "space_group": "P-43m", "property": "point defect", "of": {"defect": "Si on Ga's site"}, "method": {"name": "r²SCAN supercell at one k-point, searched from several starting structures in PBEsol, corrected for its size, and set against HSE06's band edges", "program": "VASP 6.6.1, with our DFT code for the band edges and the permittivity, and pydefect 0.10.1 for the correction", "known_error": "Twenty donors' levels were 0.15 eV from measured ones on average, but the seven deeper than 0.1 eV were 0.4 off and the worst 1.4; formation energies were 0.5 eV off for Schottky and Frenkel pairs, nearly all in halides, and a like calculation of neutral oxygen vacancies was 0.8 eV off."}, "notes": ["Charges from +1 to −1 were calculated, in a supercell of 72 atoms whose images lie 9.8 Å apart. There, at one mean-value k-point, away from Γ, VASP relaxed eight defect structures with PBEsol, and then, with r²SCAN, the best at each charge that the defect held. A relaxation stops, often at its first step in the second functional, once it is predicted to gain under 4 meV more in the first or 8 meV in the second, and that gain is counted. One that runs out of steps may have up to 50 meV left. The size correction (after Kumagai and Oba) uses a static permittivity of 8.4.", "Aligned by the mean electrostatic potential, HSE06's valence-band top lies 0.65 eV below r²SCAN's, and its conduction-band bottom 0.01 eV below r²SCAN's, whose gap is 4.00 eV with the supercell's settings. Unless it is said below, a deep level stays put while those edges move, so its depth changes by that edge's shift.", "The remaining notes are on the crystal's structure and ground state.", "The gap in r²SCAN is typically 20 to 30% too narrow, by our tests."], "caution": "Some of these results are doubtful; see the notes after them.", "structure": {"cell": {"a": 4.401}, "sites": [["Ga", "1a", 0, 0, 0], ["Al", "3c", 0, 0.5, 0.5], ["N", "4e", 0.2555, 0.2555, 0.2555]], "relaxed_in": "r²SCAN", "starting_structure": "a calculated one from the Open Quantum Materials Database"}, "values": {"host_band_gap_eV": 4.63, "stable_charges": [1, 0], "transition_levels": [{"charges": "+1/0", "above_valence_band_eV": 4.53, "below_conduction_band_eV": 0.1, "kind": "shallow donor"}], "formation_energy_with_fermi_level_at_valence_band_top_eV": {"+1": -2.79, "0": 1.74}, "formation_energy_with_fermi_level_in_mid_gap_eV": -0.48, "growth_for_these_energies": {"favours_the_defect": "most", "chemical_potentials_from_elements_at_0_K_eV": {"Si": -1.25, "Ga": 0.0}, "in_equilibrium_with": ["the phases into which the crystal would decompose, in its place", "elemental Ga", "solid AlN from the Materials Project", "solid Si₃N₄ from the Materials Project"]}}, "ground_state": {"method": "r²SCAN", "program": "our DFT code", "energy_above_hull_meV_per_atom": 20, "magnetic_order": "none"}, "notes_on_the_results": {"notes": ["The level (+1/0) is shallow: no deeper state of its electron was found by a search that began in PBEsol, and a hydrogen-like model with a calculated band mass of 0.54 free-electron masses binds it by roughly 0.1 eV.", "At a charge of +1, it has 4 N at 1.78 Å, where Ga had 4 N at 1.95 Å.", "These energies put the crystal 20 meV per atom above its competing phases of other formulas, which is within the functional's error, so it is taken as level with them, which narrows the chemical potentials' range or fixes them.", "At a charge of −1 the extra electrons spread widely from each of the search's usual starting structures that settled in PBEsol, whose conduction band lies too low. So three distorted starting structures were relaxed again at a k-point where that band lies 0.77 eV higher. The lowest structure that kept those electrons localised was relaxed in r²SCAN at the usual k-point, and kept them there too.", "With the Fermi level at the valence-band top, the formation energy is 7.21 eV at a charge of −1. By these runs that charge is never stable, and in a larger cell the defect may not keep it.", "N₂ is taken as no richer than at 1000 K and 1 bar, and all else is at 0 K. With the Fermi level less than 2.79 eV above the valence-band top its energy is below zero, so it would form until it had pushed the Fermi level back.", "Only the nearest neighbours are listed, so longer bonds may be left out. HSE06 often makes so wide a gap too narrow, by a few tenths of an eV or, in the widest, by over 2 eV, so levels may lie further from one edge or both than is given, and one just inside the true gap may be missed. The edges' error also passes into the formation energies of charged states, and of those with a shallow or localised carrier.", "The remaining notes are on the crystal's structure and ground state.", "Another structure of this formula, one from Alexandria in space group Pmn2_1, lies 18 meV per atom below the crystal."]}, "run_times": {"this_property": ["Our DFT code, r²SCAN single point (8 atoms, 5×5×5 k-mesh): 5 s on 4 vCPUs (AMD EPYC).", "Our DFT code, HSE06 single point with band energies (8 atoms, 54 k-points, bands at 1 k-point): 8 s on 16 vCPUs (AMD EPYC).", "Our DFT code, r²SCAN single point with band energies (8 atoms, 256 k-points, bands at 4 k-points): 6 s on 4 vCPUs (AMD EPYC).", "Our DFT code, r²SCAN DFPT Γ-point phonons, permittivity and Born charges with their ground state (8 atoms, 5×5×5 k-mesh, further k-points of its own for the field's response): 20 s on 4 vCPUs (AMD EPYC).", "pydefect, finite-size charge corrections, 8 runs: 2 to 4 s each on 4 vCPUs (Intel Xeon), summing to 23 s.", "Its runs, timed or not, include those on the perfect crystal, and any on an element, but not those behind its hull of competing phases."]}}